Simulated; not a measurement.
{"formula": "YCu2Sn2", "space_group": "P4/nmm", "property": "a calculation that gave no result", "of": {"calculation": "a search for hops corrected by DFT", "settings": {"ion": "Cu", "by": "interstitial", "directions": 1}}, "method": {"name": "a search for hops corrected by DFT, for the crystal as relaxed in r²SCAN", "program": "UPET 0.3.1, and the DFT code"}, "notes": ["The remaining notes are on the crystal's structure and ground state.", "r²SCAN puts grey tin, the reference for Sn, about 0.1 eV per atom too far below white tin, the metal (against the real difference in Mehl et al., arXiv:2010.07168). So a metal's formation energy can be about 0.1 eV too high for each Sn atom, as our fit to measured intermetallics also finds, with a wide scatter. That changes its energy above the hull only where elemental Sn is a competing phase."], "caution": "The crystal's structure or ground state is in some doubt; see the notes after the results.", "structure": {"origin_choice": 2, "cell": {"a": 4.342, "c": 10.741}, "sites": [["Y", "2c", 0.25, 0.25, 0.235], ["Cu", "2a", 0.75, 0.25, 0], ["Cu", "2c", 0.25, 0.25, 0.6394], ["Sn", "2b", 0.75, 0.25, 0.5], ["Sn", "2c", 0.25, 0.25, 0.8703]], "relaxed_in": "r²SCAN", "starting_structure": "a calculated one from the Materials Project"}, "ground_state": {"method": "r²SCAN", "program": "dft", "energy_above_hull_meV_per_atom": 48, "magnetic_order": "none"}, "notes_on_the_results": {"notes": ["No barrier is given for interstitial Cu, since one candidate hop's saddle wasn't reached or wasn't sought, and the learned potential's rough energy halfway along it, 0.22 eV in this supercell, leaves open that this hop gives a lower path, once 0.16 eV is allowed for that energy's error. The search ran in the learned potential PET-MAD, in a supercell of 80 atoms that repeats every 12.3 Å, with the crystal's lattice held. The interstitial is neutral, since the crystal is a metal. In PET-MAD the perfect supercell is slightly unstable: relaxed from small random shifts, its atoms end up to 0.18 Å from their sites, and its energy falls by 0.8 meV per atom, or 0.06 eV in all. The hops are those of the distorted supercell, with one of each kind standing for the rest. As the potential relaxes it in this supercell, without DFT, the interstitial can rest in several forms. Form A is at (0.25, 0.75, 0.26), with 3 Cu at 2.45 to 2.72 Å, 2 Y at 2.63 Å and 3 Sn at 2.64 Å. Form B, which is 0.11 eV higher, is at (0.21, 0.23, 0.07), with 4 Cu at 2.36 to 2.44 Å, 3 Sn at 2.49 to 2.76 Å and 1 Y at 2.55 Å. Form C, which is 0.32 eV higher, is at (0.12, 0.75, 0.33), with 2 Cu at 2.32 to 2.47 Å, 2 Sn at 2.49 to 2.62 Å and 2 Y at 2.74 Å. In r²SCAN, form A is the lowest, and form B is 0.02 eV higher and form C is 0.14 eV higher. Energies are counted from the interstitial's lowest form, and the potential's values, in the same supercell, are in brackets. Those values, all of the potential's other figures below and the lengths of the hops come from structures that the potential relaxed and DFT didn't. The interstitial's hops calculated in r²SCAN are one from form C to form C, in which 2 atoms move together, by 2.75 and 1.64 Å, with its saddle at 0.12 eV (0.34); one from form A to form A, in which 2 atoms move together, by 2.43 and 2.41 Å, at 0.13 eV (0.34). The potential's own energies, on structures that it relaxed and DFT didn't, give 0.34 eV in this supercell. Taken as they stand, DFT's give a path along a, or along a like direction in a separate row at 0.13 eV. That figure is at best an upper limit, and doesn't count as a value. DFT starts each form from the potential's structure, and can relax it into another, so two forms with one energy in DFT may have become the same. In the supercell the potential has 0.34 eV for the saddle that limits its own easiest path, and on the same structures, with no atom moved, a second potential, PET-OMat, has 0.14 eV.", "The remaining notes are on the crystal's structure and ground state.", "Learned potentials relaxed some other structures of this formula and put them higher, and DFT didn't calculate them, so one may still be lower."]}, "run_times": {"this_calculation": ["The learned potential PET-MAD, relaxations and nudged elastic bands for an interstitial's hops, then single points of the smaller cell in PET-OMat (81 atoms, at least 27 paths, minima and saddles relaxed again with 321 atoms): 78 min on 16 vCPUs (AMD EPYC).", "The learned potential PET-MAD, finite-difference Hessian to precondition DFT's steps, 5 runs (81 atoms): 73 to 87 s each on 4 vCPUs (AMD EPYC), summing to 6.5 min.", "r²SCAN single point, 10 runs (81 atoms, 32 k-points): 2.1 to 8.5 min each on 16 vCPUs, summing to 47 min.", "Together these used 34 vCPU-hours."]}}